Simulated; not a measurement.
{"molecule": "Ti(NCO)4", "what": "The cross section and rate for the ionisation of tetrakis(isocyanato)titanium by electrons, with its polarisability, in the gas", "formula": "C4N4O4Ti", "ligands": {"NCO": "isocyanato"}, "about": "Each species is calculated as one molecule in vacuum, in its lowest form found. Molecules are chosen to fill series, and some have never been made.", "series": ["The ions of M(NCO)4, in the gas", "The ions of TiX4, in the gas", "The ions of TiCl₄₋ₙ(NCO)ₙ, in the gas", "The ions of Ti(NCO)₄₋ₙ(NMe2)ₙ, in the gas", "The ions of Ti(NCO)₄₋ₙ(OMe)ₙ, in the gas"], "method": {"structure": "The lowest form found of the neutral, a singlet, from starts that the learned potential OrbMol-v2 proposed. It was relaxed in ωB97X-D3(BJ), in PySCF.", "cross_section": "The binary-encounter-Bethe (BEB) model of Kim and Rudd (Phys. Rev. A 50, 3954), a formula with no fitted constant, on the binding and kinetic energies of Hartree–Fock orbitals from PySCF 2.15.1. Those are in def2-TZVP. The level with the largest share (100%) of the orbital that ωB97X-D3(BJ)'s ion lacks is moved to ωB97M-V's vertical ionisation energy, as is any that lies above that, and the others keep Hartree–Fock's energies, which are often too deep. The rates depend strongly on those levels, so they're rougher than the peak. It's the total over all the ions that a collision gives, but leaves out excitation followed by autoionisation. Orbitals of like energies are listed together. Atoms beyond Ne have that basis uncontracted, and SBKJC core potentials, after Huo and Kim (Chem. Phys. Lett. 319, 576). Ionisation from those cores is left out.", "on_G₀W₀'s_levels": "The same sum, on ωB97X-D3(BJ)'s orbitals in that basis, with their binding energies from PySCF's G₀W₀ (density-fitted, by analytic continuation), and with no level moved. Each estimates a band of the photoelectron spectrum, without spin–orbit coupling, though beyond about 20 eV a real band often breaks up into satellites. Levels that DFT puts deeper than 40 eV only keep DFT's energies, and are marked so. A level's make-up is Löwdin's, in the free atoms' orbitals.", "dipole_and_polarisability": "ωB97M-V without its VV10 term, in PySCF, with all electrons in x2c-TZVPPall and diffuse functions. The polarisability is the electronic part alone, from the dipole in small static fields."}, "checks_against_measurements": ["On 1 measured peak cross section of a transition metal's compound, BEB on Hartree–Fock's levels is off by 0.30 Å² (2.0%), but that is too few to judge. BEB on G₀W₀'s levels is off by 9.7%.", "The rates, and the cross sections away from the peak, aren't checked.", "On 23 measured first photoelectron bands of transition metals' compounds (mostly closed shells), G₀W₀ is off by a mean of 0.25 eV (2.6%) and at most 0.7 eV, which passes the limit of 5% that was set beforehand. Their deeper levels aren't checked.", "On 16 measured polarisabilities (of hydrides, halides, three metallocenes and OsO4), ωB97M-V is off by a mean of 0.31 Å³ (3.6%), which passes the limit of 6% that was set beforehand, as do its trends. It had no case like this one, so this counts as unchecked."], "vertical_ionisation_energy_eV": {"ωB97M-V": 11.02, "PBE0-D3(BJ)": 10.57, "r²SCAN-D4": 10.13, "B2GP-PLYP-D3(BJ)": 10.8}, "Hartree–Fock_orbitals_[binding_eV,kinetic_eV,electrons]": [[12.3, 51.3, 6, "moved to the ionisation energy"], [13.3, 48.9, 6], [13.7, 50.2, 4], [18.2, 46.7, 16], [19.6, 62.0, 8], [21.0, 69.3, 6], [21.4, 61.1, 2], [34.3, 60.1, 8], [40.5, 75.3, 8], [55.1, 66.6, 6], [85.6, 37.8, 2], [311.0, 436.0, 8], [424.5, 601.8, 8], [561.5, 794.4, 8]], "BEB_cross_section_Å²": {"12 eV": 0.227, "15 eV": 1.33, "20 eV": 3.91, "30 eV": 9.71, "50 eV": 15.5, "70 eV": 17.6, "100 eV": 18.2, "200 eV": 15.8, "500 eV": 9.93, "1000 eV": 6.2}, "its_peak": {"eV": 96, "Å²": 18.3}, "BEB_rate_coefficient_for_Maxwellian_electrons_m³_per_s": {"kT = 2 eV": {"value": 1.9e-16, "with_the_methods'_highest_and_lowest_ionisation_energies": [1.9e-16, 2.9e-16]}, "kT = 3 eV": {"value": 1.9e-15, "with_the_methods'_highest_and_lowest_ionisation_energies": [1.9e-15, 2.5e-15]}, "kT = 5 eV": {"value": 1.5e-14, "with_the_methods'_highest_and_lowest_ionisation_energies": [1.5e-14, 1.7e-14]}, "kT = 10 eV": {"value": 9.5e-14, "with_the_methods'_highest_and_lowest_ionisation_energies": [9.5e-14, 1e-13]}}, "on_G₀W₀'s_levels": {"G₀W₀_levels_[binding_eV,kinetic_eV,electrons,make-up]": [[11.2, 54.9, 6, "60% N 2p, 36% O 2p"], [12.0, 52.4, 6, "56% N 2p, 37% O 2p"], [12.4, 55.0, 4, "46% N 2p, 38% O 2p"], [16.3, 46.6, 16, "41% O 2p, 37% C 2p"], [16.7, 65.1, 6, "38% N 2p, 29% O 2p"], [17.2, 63.0, 2, "45% O 2p, 27% N 2p"], [18.1, 70.9, 6, "41% O 2p"], [18.3, 61.2, 2, "34% N 2p, 24% O 2p"], [28.9, 61.8, 8, "44% N 2s, 27% C 2p"], [34.4, 76.5, 8, "55% O 2s"], [47.1, 65.4, 6, "97% Ti 3p", "DFT's"], [72.4, 37.2, 2, "95% Ti 3s", "DFT's"], [284.1, 435.2, 8, "99% C 1s", "DFT's"], [393.1, 601.2, 8, "100% N 1s", "DFT's"], [524.9, 793.7, 8, "100% O 1s", "DFT's"]], "BEB_cross_section_Å²": {"12 eV": 0.169, "15 eV": 1.71, "20 eV": 5.46, "30 eV": 12.1, "50 eV": 18.6, "70 eV": 20.8, "100 eV": 21.3, "200 eV": 18.2, "500 eV": 11.3, "1000 eV": 7.03}, "its_peak": {"eV": 92, "Å²": 21.3}, "BEB_rate_coefficient_for_Maxwellian_electrons_m³_per_s": {"kT = 2 eV": 2.4e-16, "kT = 3 eV": 2.5e-15, "kT = 5 eV": 1.9e-14, "kT = 10 eV": 1.2e-13}, "agreement": "Its first level, at 11.20 eV, is 2% above ωB97M-V's vertical ionisation energy. Its peak is 17% above that on Hartree–Fock's levels, and its rate at kT = 3 eV is 30% above theirs."}, "in_ωB97M-V": {"dipole_moment_D": 0.02, "mean_polarisability_Å³": 21.1}, "atoms_in_ωB97X-D3(BJ)_Å": "Ti 0.000 0.000 0.000; O -4.099 -1.056 0.159; C -2.973 -0.760 0.121; N -1.807 -0.454 0.081; O 2.016 -1.628 3.351; C 1.463 -1.180 2.429; N 0.890 -0.718 1.474; O 1.644 -1.555 -3.580; C 1.199 -1.129 -2.592; N 0.738 -0.688 -1.568; O 0.412 4.216 0.021; C 0.296 3.057 0.014; N 0.176 1.857 0.007", "run_times": ["ωB97X-D3(BJ) relaxations of a neutral species, with its vibrations, and its single points in four functionals and with spin–orbit coupling, and its ions at that structure, its Hartree–Fock orbitals and its dipole in small fields, in PySCF (13 atoms): 925 s on 16 vCPUs (AMD EPYC).", "ωB97X-D3(BJ) single points of a neutral and its cation, with the neutral's Hartree–Fock orbitals and G0W0 levels, in PySCF (13 atoms): 303 s on 16 vCPUs (AMD EPYC)."]}